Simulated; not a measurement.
{"formula": "V3Mo2Fe", "space_group": "P4/mmm", "property": "altermagnetism and spin splitting", "method": {"name": "r²SCAN", "program": "dft", "known_error": "Its classing of a given order agreed with a second analysis for all 137 antiferromagnets in our tests, so it is as sure as the calculated order and structure."}, "notes": ["The remaining notes are on the crystal's structure and ground state.", "r²SCAN puts the magnetic metals Cr, Fe and Co too low in energy beside many of their compounds, so one that has been made can seem unstable, most of all where that element is among its competing phases.", "r²SCAN can give a metal moments that are too large, or that the real one lacks, and can choose the wrong order."], "structure": {"cell": {"a": 3.038, "c": 8.992}, "sites": [["V", "1a", 0, 0, 0], ["V", "2g", 0, 0, 0.3388], ["Mo", "2h", 0.5, 0.5, 0.1713], ["Fe", "1d", 0.5, 0.5, 0.5]], "relaxed_in": "r²SCAN", "starting_structure": "a calculated one from the Alexandria database"}, "values": {"is_altermagnet": false, "largest_spin_moment_within_a_sphere_μB": 2.48}, "ground_state": {"method": "r²SCAN", "program": "dft", "energy_above_hull_meV_per_atom": 27, "magnetic_order": "antiferromagnetic"}, "notes_on_the_results": {"notes": ["In the calculated order, spins are opposed in all of the Fe–V2 pairs at 2.59 Å and in none of the V2–V2 pairs at 2.90 Å. An element's sites are numbered as they come in the structure. The real crystal's pattern can be another.", "It isn't an altermagnet, since a translation takes one spin's atoms to the other's, which makes the two spins' bands the same at every k-point. None of the orders that were searched is one."]}}